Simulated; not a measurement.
{"formula": "CoBr2·2H2O", "space_group": "C2/m", "property": "lattice thermal conductivity", "of": {"temperature_K": 300}, "method": {"name": "the phonons' Boltzmann equation by relaxation times, with three-phonon and isotope scattering but none by spins, and wave-like tunnelling between branches, on forces from r²SCAN+U+rVV10", "program": "The DFT code and phono3py 4.13, with our own scripts for the force constants", "known_error": "In our tests near 300 K, some in PBEsol, crystals that were too anharmonic for this method or had imaginary modes came out at 0.3 to 4 times the measured value."}, "notes": ["The crystal is taken as perfectly ordered, and any mixing of its elements on one kind of site, as in a solid solution, would usually lower the conductivity, and greatly if their masses differ widely.", "The forces are those of the antiferromagnetic state that was calculated, at 0 K. Heat that the spins carry is left out, and so is their scattering of phonons. That scattering would lower the lattice's part, above all where the spins are disordered. In our test at 300 K, MnF₂, MnO and MnTe, and NiO and Fe₂O₃ with a U, came out at 0.7 to 1.4 times their measured conductivities, but Cr₂O₃ at 3.4 times.", "Hydrogen's zero-point motion is large, and its effect on the force constants is left out.", "Wavevectors q are in the reciprocal axes of the conventional cell.", "The remaining notes are on the crystal's structure and ground state.", "In our tests on oxides, the gap in r²SCAN with a U missed measured ones by 0.5 eV on average, and was about as often too wide as too narrow.", "r²SCAN+U+rVV10 can choose the wrong magnetic order, or give one to a crystal that really has none."], "caution": "Some of these results are doubtful; see the notes after them.", "structure": {"cell": {"a": 7.631, "b": 8.68, "c": 3.707, "beta": 97.96}, "sites": [["Co", "2a", 0, 0, 0], ["O", "4g", 0, 0.2327, 0], ["H", "8j", 0.0865, 0.2986, 0.1436], ["Br", "4i", 0.245, 0, 0.5651]], "relaxed_in": "r²SCAN+U+rVV10 (U = 2.3 eV on Co)", "starting_structure": "a calculated one from the Materials Project"}, "values": {"conductivity_W_per_m_K": null}, "ground_state": {"method": "r²SCAN+U+rVV10", "program": "dft", "energy_above_hull_meV_per_atom": 2, "magnetic_order": "antiferromagnetic"}, "notes_on_the_results": {"notes": ["Those differ slightly, which adds to the error of any difference between the runs, and can by itself fail a check.", "The conductivity isn't settled, since the fitted force constants give imaginary phonons, among them a long sound wave of 12i cm⁻¹ at q = (0, 1/6, 0) (in the Brillouin zone of C2/m), with 64% of its kinetic energy on Br, 18% on O and 16% on Co, so the crystal may be unstable at 0 K in this method, though the error from the fit or the k-points can be as large in a soft mode.", "With the imaginary modes simply left out, phono3py gives 1.4 W/(m K) at 300 K, as a mean over directions, with principal values from 1.1 to 1.8. That is by relaxation times and tunnelling, and without four-phonon scattering. It may be far off, and counts as no value. In our test in DFT, five real crystals with modes of up to 110i cm⁻¹ came out at 0.3 to 1.9 times their measured conductivities.", "In its harmonic spectrum, by frozen waves, a mode at Γ or on the zone's boundary is too soft, beside the calculation's noise, to be sure of its frequency or that it's real."]}, "run_times": {"this_property": ["Drawing of randomly displaced supercells: 2 s on 4 vCPUs (AMD EPYC).", "r²SCAN+U+rVV10 single point, 81 runs (spin-polarised): from 26 s (72 atoms, 4 k-points) to 2.5 min (90 atoms, 4 k-points) on 16 vCPUs (AMD EPYC), summing to 78 min.", "r²SCAN+U+rVV10 single point (90 atoms, 4 k-points, spin-polarised): 14 min on 16 vCPUs (AMD EPYC).", "PBEsol+U single point, 4 runs (18 atoms, spin-polarised): from 6 s (20 k-points, light settings) to 10 s (40 k-points) on 4 vCPUs (AMD EPYC), summing to 34 s.", "PBEsol+U search for the lowest filling of the orbitals, 2 runs (18 atoms, spin-polarised, light settings): 7 s (8 k-points) and 20 s (12 k-points) on 4 vCPUs (AMD EPYC).", "PBEsol+U relaxation, 3 runs (18 atoms, spin-polarised): from 8 s (32 k-points, 2 steps) to 31 s (40 k-points, 15 steps) on 16 vCPUs (AMD EPYC), summing to 54 s.", "PBEsol+U single point with band energies, 2 runs (18 atoms, 160 k-points, spin-polarised): 13 s (bands at 67 k-points) and 13 s (bands at 11 k-points) on 16 vCPUs (AMD EPYC).", "PBEsol+U DFPT permittivity and Born charges with their ground state (18 atoms, 72 k-points, further k-points of its own for the field's response, spin-polarised): 45 s on 16 vCPUs (AMD EPYC).", "phono3py, harmonic phonons, after a fit of force constants to given forces (9 atoms, 1,050 q-points): 53 s on 16 vCPUs (AMD EPYC).", "phono3py, phonon Boltzmann transport by relaxation times with three-phonon scattering, after a fit of force constants to given forces (9 atoms, 1,050 q-points): 3.8 min on 16 vCPUs (AMD EPYC).", "Together these used 27 vCPU-hours."]}}